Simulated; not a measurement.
{"pair": "Ar–Hg", "atomic_numbers": [18, 80], "series": ["Short-range repulsion between Ar and another atom", "Short-range repulsion between Hg and another atom"], "about": "The energy of two neutral atoms as they're pushed together, over that of the separate atoms in the same method. It sets how an ion scatters and slows in plasma etching, sputtering and implantation. Each value is that of the lowest electronic state found with the nuclei at rest. A real collision can be too fast to stay in that state, and can eject electrons, and in a solid the neighbours change the last few eV.", "method": "All-electron calculations in PySCF, spin-unrestricted, with scalar relativity (spin-free X2C), Gaussian nuclei, density fitting and no spin–orbit coupling. The basis is Dyall's uncontracted all-electron triple-zeta one, to which we added even-tempered diffuse functions, and d and f functions in its gaps. It has no counterpoise correction. Of the functionals, r²SCAN is the main one, and only ωB97M-V has a term for dispersion.", "search": "At each distance r²SCAN searched the spins and the numbers of filled σ, π, δ and φ orbitals, in the like double-zeta basis, with real orbitals and the symmetry C2v. It moved one electron at a time, tried the neighbouring distances' configurations and orbitals, and tried opposite spins on the two atoms. The other methods ranked up to twelve of its configurations within 2 eV of its lowest, in that basis. Its own lowest few and each of theirs were then run in the triple-zeta basis, where each method gives its lowest. They all start from r²SCAN's orbitals, so they can miss a state that it puts higher or lacks, as where Hartree–Fock would part the two spins further, or slide into another of the same symmetry. No solution's stability was tested, so one may be a saddle point, and too high. For each free atom, up to eight within 2 eV were run in every method. A d-block atom was also run from every high-spin filling of its s and d orbitals, and of their hybrids. Under about 100 eV, Hartree–Fock then made a like search of its own for the pair, and gives the lower of its two results. MP2 and CCSD(T) weren't run on that search's states.", "correlated_methods": "CCSD(T) is unrestricted MP2 in the triple-zeta basis, plus the difference between CCSD(T) and MP2 in the double-zeta one, without its highest empty orbitals. For the pair it's the lowest over the configurations that are lowest in r²SCAN, ωB97M-V or MP2. A run with an amplitude over 0.6 has broken down, and isn't counted, for the pair or for an atom. CCSD(T) also needs the same Hartree–Fock determinant in both bases. So under 100 eV it isn't given where a jump in the difference between their MP2 correlation energies suggests otherwise, as at about 0.2% of points. MP2 and CCSD(T) correlate the outer 20 of the 98 electrons, and are given only at distances where a gap still lies between those and the rest. In MP2 tests of four heavy pairs that freeze shallow shells, that raised the repulsion by up to 4% at 20 to 110 eV, and by up to 16% at a few eV.", "formulas": "ZBL, Kr–C and Molière aren't calculations of this pair. They're the general screened Coulomb formulas that simulators of sputtering and implantation use, with the last two on Firsov's screening length, as in SDTrimSP's manual (Mutzke et al., report IPP 2019-02).", "numerical_checks": "A sample of 89 pairs was searched again, about twice as widely. Atoms with open d shells are the hardest to search, and there is one such atom in 39 of those pairs, and two in 14. Of the sample's 1845 distances, the second search was over 0.05 eV lower at 5 (at worst by 0.08 eV, for Mg–La at 2.2 Å, or 4% of its energy of 2.11 eV), and the first at 4 (at worst by 0.12 eV, for Br–Zr at 2 Å, or 7.1% of its energy of -1.67 eV). At 24 test geometries of 12 pairs, a much finer grid, exact integrals on the same density, and dropping fewer nearly dependent functions each moved r²SCAN's repulsion by at most 0.004 eV, and at most 0.7%.", "lab_check": "This sort of pair hasn't been checked against measurements, which we have only for pairs of noble gases. Pairs of noble gases missed our check against 26 curves of 14 pairs, which were fitted to the scattering of fast beams between 1954 and 1974, and mostly come from one review (Leonas, Sov. Phys. Usp. 15, 266 (1973)). At the middles of those curves, from 0.4 to 78 eV, r²SCAN's closest approach is off by a mean 5.4% (the mark was 5%, the signed mean is +3.7% and the worst 13%), CCSD(T)'s by 5.4% and the ZBL formula's by 9.7%. In its changes between pairs, of a mean 0.61 Å, r²SCAN is off by 21% (the mark was a third), with the right sign in 219 of the 222 over 0.1 Å.", "free_atoms_in_r²SCAN": {"Ar": {"spin": 0, "highest_filled_level_eV": -10.71}, "Hg": {"spin": 0, "highest_filled_level_eV": -7.01}}, "energies_eV": [{"distance_Å": 0.3, "r²SCAN": 8342.2, "LDA": 8323.7, "PBE0": 8338.0, "ωB97M-V": 8342.0, "Hartree–Fock": 8349.3, "ZBL": 8937.0, "Kr–C": 8274.1, "Molière": 8800.8}, {"distance_Å": 0.35, "r²SCAN": 5623.5, "LDA": 5607.1, "PBE0": 5620.2, "ωB97M-V": 5623.7, "Hartree–Fock": 5631.6, "ZBL": 5995.6, "Kr–C": 5528.5, "Molière": 6153.9}, {"distance_Å": 0.4, "r²SCAN": 3901.9, "LDA": 3887.9, "PBE0": 3899.3, "ωB97M-V": 3902.3, "Hartree–Fock": 3909.3, "ZBL": 4162.6, "Kr–C": 3814.6, "Molière": 4437.0}, {"distance_Å": 0.45, "r²SCAN": 2769.6, "LDA": 2757.9, "PBE0": 2767.8, "ωB97M-V": 2770.2, "Hartree–Fock": 2776.5, "MP2": 2772.8, "CCSD(T)": 2773.4, "ZBL": 2970.5, "Kr–C": 2701.2, "Molière": 3269.7}, {"distance_Å": 0.5, "r²SCAN": 2016.0, "LDA": 2006.1, "PBE0": 2014.6, "ωB97M-V": 2016.7, "Hartree–Fock": 2021.3, "MP2": 2018.1, "CCSD(T)": 2018.9, "ZBL": 2167.7, "Kr–C": 1954.4, "Molière": 2448.4}, {"distance_Å": 0.6, "r²SCAN": 1142.3, "LDA": 1134.4, "PBE0": 1141.3, "ωB97M-V": 1142.9, "Hartree–Fock": 1147.2, "MP2": 1144.1, "CCSD(T)": 1145.1, "ZBL": 1216.2, "Kr–C": 1077.3, "Molière": 1420.3}, {"distance_Å": 0.7, "r²SCAN": 677.2, "LDA": 670.6, "PBE0": 676.4, "ωB97M-V": 677.4, "Hartree–Fock": 682.0, "MP2": 678.5, "CCSD(T)": 679.4, "ZBL": 719.2, "Kr–C": 626.1, "Molière": 850.2}, {"distance_Å": 0.8, "r²SCAN": 408.1, "LDA": 402.9, "PBE0": 407.5, "ωB97M-V": 408.2, "Hartree–Fock": 411.8, "MP2": 408.6, "CCSD(T)": 409.5, "ZBL": 442.1, "Kr–C": 378.3, "Molière": 520.0}, {"distance_Å": 0.9, "r²SCAN": 253.4, "LDA": 249.4, "PBE0": 253.0, "ωB97M-V": 253.5, "Hartree–Fock": 256.5, "MP2": 253.4, "CCSD(T)": 254.3, "ZBL": 280.2, "Kr–C": 235.1, "Molière": 323.3}, {"distance_Å": 1.0, "r²SCAN": 163.0, "LDA": 159.7, "PBE0": 162.7, "ωB97M-V": 163.1, "Hartree–Fock": 165.7, "MP2": 162.8, "CCSD(T)": 163.6, "ZBL": 182.2, "Kr–C": 149.3, "Molière": 203.5}, {"distance_Å": 1.1, "r²SCAN": 107.9, "LDA": 105.2, "PBE0": 107.7, "ωB97M-V": 108.1, "Hartree–Fock": 110.6, "MP2": 107.7, "CCSD(T)": 108.5, "ZBL": 121.0, "Kr–C": 96.33, "Molière": 129.4}, {"distance_Å": 1.2, "r²SCAN": 72.82, "LDA": 70.51, "PBE0": 72.73, "ωB97M-V": 73.11, "Hartree–Fock": 75.42, "MP2": 72.76, "CCSD(T)": 73.46, "ZBL": 81.98, "Kr–C": 62.92, "Molière": 82.97}, {"distance_Å": 1.3, "r²SCAN": 49.76, "LDA": 47.79, "PBE0": 49.72, "ωB97M-V": 50.08, "Hartree–Fock": 52.18, "MP2": 49.78, "CCSD(T)": 50.4, "ZBL": 56.51, "Kr–C": 41.5, "Molière": 53.57}, {"distance_Å": 1.4, "r²SCAN": 34.31, "LDA": 32.62, "PBE0": 34.3, "ωB97M-V": 34.62, "Hartree–Fock": 36.48, "MP2": 34.38, "CCSD(T)": 34.91, "ZBL": 39.59, "Kr–C": 27.58, "Molière": 34.8}, {"distance_Å": 1.5, "r²SCAN": 23.85, "LDA": 22.41, "PBE0": 23.88, "ωB97M-V": 24.14, "Hartree–Fock": 25.74, "MP2": 23.96, "CCSD(T)": 24.39, "ZBL": 28.15, "Kr–C": 18.44, "Molière": 22.72}, {"distance_Å": 1.6, "r²SCAN": 16.73, "LDA": 15.5, "PBE0": 16.78, "ωB97M-V": 16.98, "Hartree–Fock": 18.34, "MP2": 16.86, "CCSD(T)": 17.21, "ZBL": 20.28, "Kr–C": 12.4, "Molière": 14.9}, {"distance_Å": 1.8, "r²SCAN": 8.471, "LDA": 7.569, "PBE0": 8.537, "ωB97M-V": 8.648, "Hartree–Fock": 9.619, "MP2": 8.584, "CCSD(T)": 8.806, "ZBL": 10.91, "Kr–C": 5.673, "Molière": 6.479}, {"distance_Å": 2.0, "r²SCAN": 4.422, "LDA": 3.758, "PBE0": 4.499, "ωB97M-V": 4.553, "Hartree–Fock": 5.263, "MP2": 4.5, "CCSD(T)": 4.65, "ZBL": 6.106, "Kr–C": 2.631, "Molière": 2.853}, {"distance_Å": 2.2, "r²SCAN": 2.343, "LDA": 1.854, "PBE0": 2.423, "ωB97M-V": 2.441, "Hartree–Fock": 2.983, "MP2": 2.384, "CCSD(T)": 2.499, "ZBL": 3.524, "Kr–C": 1.233, "Molière": 1.269}, {"distance_Å": 2.4, "r²SCAN": 1.238, "LDA": 0.88, "PBE0": 1.314, "ωB97M-V": 1.309, "Hartree–Fock": 1.731, "MP2": 1.252, "CCSD(T)": 1.346, "ZBL": 2.082, "Kr–C": 0.583, "Molière": 0.569}, {"distance_Å": 2.6, "r²SCAN": 0.642, "LDA": 0.381, "PBE0": 0.71, "ωB97M-V": 0.689, "Hartree–Fock": 1.019, "MP2": 0.637, "CCSD(T)": 0.715, "ZBL": 1.253, "Kr–C": 0.277, "Molière": 0.257}, {"distance_Å": 2.8, "r²SCAN": 0.321, "LDA": 0.133, "PBE0": 0.378, "ωB97M-V": 0.35, "Hartree–Fock": 0.604, "MP2": 0.305, "CCSD(T)": 0.367, "ZBL": 0.765, "Kr–C": 0.133, "Molière": 0.117}, {"distance_Å": 3.0, "r²SCAN": 0.15, "LDA": 0.016, "PBE0": 0.196, "ωB97M-V": 0.166, "Hartree–Fock": 0.359, "MP2": 0.129, "CCSD(T)": 0.178, "ZBL": 0.471, "Kr–C": 0.064, "Molière": 0.053}, {"distance_Å": 3.25, "r²SCAN": 0.047, "LDA": -0.04, "PBE0": 0.08, "ωB97M-V": 0.054, "Hartree–Fock": 0.187, "MP2": 0.024, "CCSD(T)": 0.059, "ZBL": 0.26, "Kr–C": 0.026, "Molière": 0.02}, {"distance_Å": 3.5, "r²SCAN": 0.006, "LDA": -0.05, "PBE0": 0.028, "ωB97M-V": 0.007, "Hartree–Fock": 0.096, "MP2": -0.016, "CCSD(T)": 0.008, "ZBL": 0.145, "Kr–C": 0.01, "Molière": 0.008}], "closest_approach": {"about": "The turning point of a head-on collision with that energy in the centre-of-mass frame, by interpolating each method's energies.", "values": [{"energy_eV": 1, "distance_Å": {"r²SCAN": 2.466, "LDA": 2.367, "PBE0": 2.489, "ωB97M-V": 2.485, "Hartree–Fock": 2.607, "MP2": 2.468, "CCSD(T)": 2.495, "ZBL": 2.691, "Kr–C": 2.256, "Molière": 2.259}, "formulas'_errors_in_%_of_r²SCAN's_distance": {"ZBL": 9.1, "Kr–C": -8.5, "Molière": -8.4}, "of_the_methods_but_Hartree–Fock": {"spread_in_%_of_r²SCAN's_distance": 5.2, "against_ZBL": "all stop the atoms closer together"}}, {"energy_eV": 3, "distance_Å": {"r²SCAN": 2.122, "LDA": 2.064, "PBE0": 2.13, "ωB97M-V": 2.134, "Hartree–Fock": 2.198, "MP2": 2.128, "CCSD(T)": 2.141, "ZBL": 2.26, "Kr–C": 1.966, "Molière": 1.988}, "formulas'_errors_in_%_of_r²SCAN's_distance": {"ZBL": 6.5, "Kr–C": -7.4, "Molière": -6.3}, "of_the_methods_but_Hartree–Fock": {"spread_in_%_of_r²SCAN's_distance": 3.6, "against_ZBL": "all stop the atoms closer together"}}, {"energy_eV": 10, "distance_Å": {"r²SCAN": 1.75, "LDA": 1.721, "PBE0": 1.752, "ωB97M-V": 1.756, "Hartree–Fock": 1.788, "MP2": 1.754, "CCSD(T)": 1.761, "ZBL": 1.829, "Kr–C": 1.655, "Molière": 1.695}, "formulas'_errors_in_%_of_r²SCAN's_distance": {"ZBL": 4.5, "Kr–C": -5.5, "Molière": -3.1}, "of_the_methods_but_Hartree–Fock": {"spread_in_%_of_r²SCAN's_distance": 2.3, "against_ZBL": "all stop the atoms closer together"}}, {"energy_eV": 30, "distance_Å": {"r²SCAN": 1.437, "LDA": 1.422, "PBE0": 1.437, "ωB97M-V": 1.439, "Hartree–Fock": 1.456, "MP2": 1.437, "CCSD(T)": 1.442, "ZBL": 1.481, "Kr–C": 1.379, "Molière": 1.435}, "formulas'_errors_in_%_of_r²SCAN's_distance": {"ZBL": 3.1, "Kr–C": -4.0, "Molière": -0.1}, "of_the_methods_but_Hartree–Fock": {"spread_in_%_of_r²SCAN's_distance": 1.4, "against_ZBL": "all stop the atoms closer together"}}, {"energy_eV": 100, "distance_Å": {"r²SCAN": 1.119, "LDA": 1.112, "PBE0": 1.119, "ωB97M-V": 1.12, "Hartree–Fock": 1.126, "MP2": 1.119, "CCSD(T)": 1.121, "ZBL": 1.148, "Kr–C": 1.091, "Molière": 1.158}, "formulas'_errors_in_%_of_r²SCAN's_distance": {"ZBL": 2.6, "Kr–C": -2.5, "Molière": 3.5}, "of_the_methods_but_Hartree–Fock": {"spread_in_%_of_r²SCAN's_distance": 0.7, "against_ZBL": "all stop the atoms closer together"}}, {"energy_eV": 300, "distance_Å": {"r²SCAN": 0.864, "LDA": 0.861, "PBE0": 0.863, "ωB97M-V": 0.864, "Hartree–Fock": 0.866, "MP2": 0.864, "CCSD(T)": 0.864, "ZBL": 0.885, "Kr–C": 0.848, "Molière": 0.916}, "formulas'_errors_in_%_of_r²SCAN's_distance": {"ZBL": 2.4, "Kr–C": -1.8, "Molière": 6.0}, "of_the_methods_but_Hartree–Fock": {"spread_in_%_of_r²SCAN's_distance": 0.4, "against_ZBL": "all stop the atoms closer together"}}, {"energy_eV": 1000, "distance_Å": {"r²SCAN": 0.625, "LDA": 0.623, "PBE0": 0.625, "ωB97M-V": 0.625, "Hartree–Fock": 0.626, "MP2": 0.625, "CCSD(T)": 0.625, "ZBL": 0.636, "Kr–C": 0.613, "Molière": 0.668}, "formulas'_errors_in_%_of_r²SCAN's_distance": {"ZBL": 1.8, "Kr–C": -1.9, "Molière": 6.9}, "of_the_methods_but_Hartree–Fock": {"spread_in_%_of_r²SCAN's_distance": 0.3, "against_ZBL": "all stop the atoms closer together"}}, {"energy_eV": 3000, "distance_Å": {"r²SCAN": 0.438, "LDA": 0.4374, "PBE0": 0.4379, "ωB97M-V": 0.438, "Hartree–Fock": 0.4384, "ZBL": 0.4485, "Kr–C": 0.4344, "Molière": 0.4646}, "formulas'_errors_in_%_of_r²SCAN's_distance": {"ZBL": 2.4, "Kr–C": -0.8, "Molière": 6.1}, "of_the_methods_but_Hartree–Fock": {"spread_in_%_of_r²SCAN's_distance": 0.1, "against_ZBL": "all stop the atoms closer together"}}]}, "momentum_transfer_cross_section": {"about": "The classical scattering integral of 1 − cos θ over the impact area, at that energy in the centre-of-mass frame, by our own quadrature. A calculated curve counts only where it's positive, so the pair's attraction is left out. The nuclear stopping is the energy that the moving atom loses to one at rest, integrated over the impact area, and so is that area times half its loss in a head-on collision. It's for the elements' mean masses, and leaves out electronic stopping.", "values": [{"energy_eV": 100, "area_Å²": {"r²SCAN": 4.59, "LDA": 4.53, "PBE0": 4.59, "ωB97M-V": 4.6, "Hartree–Fock": 4.66, "MP2": 4.59, "CCSD(T)": 4.61, "ZBL": 4.83, "Kr–C": 4.32, "Molière": 4.8}, "formulas'_errors_in_%_of_r²SCAN's_area": {"ZBL": 5.1, "Kr–C": -5.9, "Molière": 4.5}, "nuclear_stopping": {"Ar on Hg": {"energy_in_the_laboratory_eV": 120, "eV_Å²": {"r²SCAN": 152.0, "ZBL": 160.0}}, "Hg on Ar": {"energy_in_the_laboratory_eV": 602, "eV_Å²": {"r²SCAN": 766.0, "ZBL": 805.0}}}}, {"energy_eV": 300, "area_Å²": {"r²SCAN": 2.79, "LDA": 2.77, "PBE0": 2.79, "ωB97M-V": 2.79, "Hartree–Fock": 2.81, "MP2": 2.79, "CCSD(T)": 2.8, "ZBL": 2.93, "Kr–C": 2.69, "Molière": 3.1}, "formulas'_errors_in_%_of_r²SCAN's_area": {"ZBL": 5.1, "Kr–C": -3.7, "Molière": 10.9}, "nuclear_stopping": {"Ar on Hg": {"energy_in_the_laboratory_eV": 360, "eV_Å²": {"r²SCAN": 278.0, "ZBL": 292.0}}, "Hg on Ar": {"energy_in_the_laboratory_eV": 1806, "eV_Å²": {"r²SCAN": 1400.0, "ZBL": 1470.0}}}}, {"energy_eV": 1000, "area_Å²": {"r²SCAN": 1.52, "LDA": 1.51, "PBE0": 1.52, "ωB97M-V": 1.52, "Hartree–Fock": 1.52, "MP2": 1.52, "CCSD(T)": 1.52, "ZBL": 1.58, "Kr–C": 1.46, "Molière": 1.73}, "formulas'_errors_in_%_of_r²SCAN's_area": {"ZBL": 3.7, "Kr–C": -3.8, "Molière": 13.9}, "nuclear_stopping": {"Ar on Hg": {"energy_in_the_laboratory_eV": 1199, "eV_Å²": {"r²SCAN": 505.0, "ZBL": 524.0}}, "Hg on Ar": {"energy_in_the_laboratory_eV": 6021, "eV_Å²": {"r²SCAN": 2530.0, "ZBL": 2630.0}}}}, {"energy_eV": 3000, "area_Å²": {"r²SCAN": 0.783, "LDA": 0.78, "PBE0": 0.782, "ωB97M-V": 0.783, "Hartree–Fock": 0.784, "ZBL": 0.818, "Kr–C": 0.764, "Molière": 0.896}, "formulas'_errors_in_%_of_r²SCAN's_area": {"ZBL": 4.4, "Kr–C": -2.3, "Molière": 14.4}, "nuclear_stopping": {"Ar on Hg": {"energy_in_the_laboratory_eV": 3597, "eV_Å²": {"r²SCAN": 780.0, "ZBL": 815.0}}, "Hg on Ar": {"energy_in_the_laboratory_eV": 18064, "eV_Å²": {"r²SCAN": 3920.0, "ZBL": 4090.0}}}}]}, "electronic_states": {"about": "In r²SCAN. The screening is the energy as a share of the bare nuclei's repulsion. The spin is the excess of electrons with one spin over those with the other, or 2S. Where S² is well over S(S + 1), the determinant mixes several spin states, and its spin needn't be the true ground state's. Other methods' spins are given where their lowest configuration's differs. A dipole is positive if the second atom's end is. The next configuration's energy is over the lowest's, and is given only where one that was run lies within 1 eV. It has to differ in its numbers of σ, π, δ or φ electrons, or of doubly filled orbitals.", "values": [{"distance_Å": 0.3, "screening": 0.121, "electrons": "36 σ, 40 π, 18 δ, 4 φ", "spin": 2, "S²": 2.01, "highest_filled_level_eV": -4.3, "dipole_D": 3.66, "next_configuration_eV": 0.89, "starts_tried": 19}, {"distance_Å": 0.35, "screening": 0.0949, "electrons": "36 σ, 40 π, 18 δ, 4 φ", "spin": 2, "S²": 2.01, "highest_filled_level_eV": -3.89, "dipole_D": 3.82, "next_configuration_eV": 0.22, "starts_tried": 21}, {"distance_Å": 0.4, "screening": 0.0753, "electrons": "36 σ, 40 π, 18 δ, 4 φ", "spin": 2, "S²": 2.01, "highest_filled_level_eV": -3.53, "dipole_D": 3.73, "next_configuration_eV": 0.49, "starts_tried": 22}, {"distance_Å": 0.45, "screening": 0.0601, "electrons": "36 σ, 40 π, 18 δ, 4 φ", "spin": 2, "S²": 2.03, "highest_filled_level_eV": -2.78, "dipole_D": 2.33, "starts_tried": 21}, {"distance_Å": 0.5, "screening": 0.0486, "electrons": "36 σ, 41 π, 17 δ, 4 φ", "spin": 2, "S²": 2.01, "highest_filled_level_eV": -2.17, "dipole_D": -0.66, "next_configuration_eV": 0.24, "starts_tried": 19}, {"distance_Å": 0.6, "screening": 0.0331, "electrons": "37 σ, 41 π, 16 δ, 4 φ", "spin": 2, "S²": 2.0, "highest_filled_level_eV": -2.73, "dipole_D": -3.94, "next_configuration_eV": 0.1, "starts_tried": 19}, {"distance_Å": 0.7, "screening": 0.0229, "electrons": "38 σ, 40 π, 16 δ, 4 φ", "spin": 0, "S²": 0.0, "highest_filled_level_eV": -3.5, "dipole_D": -0.77, "starts_tried": 9}, {"distance_Å": 0.8, "screening": 0.0157, "electrons": "38 σ, 40 π, 16 δ, 4 φ", "spin": 0, "S²": 0.0, "highest_filled_level_eV": -3.65, "dipole_D": 0.57, "starts_tried": 8}, {"distance_Å": 0.9, "screening": 0.011, "electrons": "38 σ, 40 π, 16 δ, 4 φ", "spin": 0, "S²": 0.0, "highest_filled_level_eV": -3.75, "dipole_D": 0.07, "starts_tried": 7}, {"distance_Å": 1.0, "screening": 0.00786, "electrons": "38 σ, 40 π, 16 δ, 4 φ", "spin": 0, "S²": 0.0, "highest_filled_level_eV": -3.83, "dipole_D": -0.83, "starts_tried": 7}, {"distance_Å": 1.1, "screening": 0.00572, "electrons": "38 σ, 40 π, 16 δ, 4 φ", "spin": 0, "S²": 0.0, "highest_filled_level_eV": -3.82, "dipole_D": -1.74, "starts_tried": 7}, {"distance_Å": 1.2, "screening": 0.00421, "electrons": "38 σ, 40 π, 16 δ, 4 φ", "spin": 0, "S²": 0.0, "highest_filled_level_eV": -3.78, "dipole_D": -2.54, "starts_tried": 7}, {"distance_Å": 1.3, "screening": 0.00312, "electrons": "38 σ, 40 π, 16 δ, 4 φ", "spin": 0, "S²": 0.0, "highest_filled_level_eV": -3.76, "dipole_D": -3.2, "starts_tried": 7}, {"distance_Å": 1.4, "screening": 0.00232, "electrons": "38 σ, 40 π, 16 δ, 4 φ", "spin": 0, "S²": 0.0, "highest_filled_level_eV": -3.78, "dipole_D": -3.67, "starts_tried": 7}, {"distance_Å": 1.5, "screening": 0.00173, "electrons": "38 σ, 40 π, 16 δ, 4 φ", "spin": 0, "S²": 0.0, "highest_filled_level_eV": -3.87, "dipole_D": -3.94, "starts_tried": 7}, {"distance_Å": 1.6, "screening": 0.00129, "electrons": "38 σ, 40 π, 16 δ, 4 φ", "spin": 0, "S²": 0.0, "highest_filled_level_eV": -4.02, "dipole_D": -4.03, "starts_tried": 7}, {"distance_Å": 1.8, "screening": 0.000735, "electrons": "38 σ, 40 π, 16 δ, 4 φ", "spin": 0, "S²": 0.0, "highest_filled_level_eV": -4.47, "dipole_D": -3.78, "starts_tried": 7}, {"distance_Å": 2.0, "screening": 0.000427, "electrons": "38 σ, 40 π, 16 δ, 4 φ", "spin": 0, "S²": 0.0, "highest_filled_level_eV": -5.02, "dipole_D": -3.2, "starts_tried": 5}, {"distance_Å": 2.2, "screening": 0.000249, "electrons": "38 σ, 40 π, 16 δ, 4 φ", "spin": 0, "S²": 0.0, "highest_filled_level_eV": -5.55, "dipole_D": -2.53, "starts_tried": 5}, {"distance_Å": 2.4, "screening": 0.000143, "electrons": "38 σ, 40 π, 16 δ, 4 φ", "spin": 0, "S²": 0.0, "highest_filled_level_eV": -5.99, "dipole_D": -1.89, "starts_tried": 5}, {"distance_Å": 2.6, "screening": 8.06e-05, "electrons": "38 σ, 40 π, 16 δ, 4 φ", "spin": 0, "S²": 0.0, "highest_filled_level_eV": -6.32, "dipole_D": -1.36, "starts_tried": 5}, {"distance_Å": 2.8, "screening": 4.33e-05, "electrons": "38 σ, 40 π, 16 δ, 4 φ", "spin": 0, "S²": 0.0, "highest_filled_level_eV": -6.56, "dipole_D": -0.94, "starts_tried": 5}, {"distance_Å": 3.0, "screening": 2.16e-05, "electrons": "38 σ, 40 π, 16 δ, 4 φ", "spin": 0, "S²": 0.0, "highest_filled_level_eV": -6.72, "dipole_D": -0.63, "starts_tried": 5}, {"distance_Å": 3.25, "screening": 7.37e-06, "electrons": "38 σ, 40 π, 16 δ, 4 φ", "spin": 0, "S²": 0.0, "highest_filled_level_eV": -6.85, "dipole_D": -0.37, "starts_tried": 5}, {"distance_Å": 3.5, "screening": 9.47e-07, "electrons": "38 σ, 40 π, 16 δ, 4 φ", "spin": 0, "S²": 0.0, "highest_filled_level_eV": -6.93, "dipole_D": -0.21, "starts_tried": 5}]}, "convergence_with_the_basis": [{"distance_Å": 0.45, "r²SCAN_eV": {"double_zeta": 2797.4, "triple_zeta": 2769.6, "quadruple_zeta": 2766.1}, "triple_over_quadruple_in_%": 0.1}, {"distance_Å": 0.9, "r²SCAN_eV": {"double_zeta": 259.4, "triple_zeta": 253.4, "quadruple_zeta": 252.5}, "triple_over_quadruple_in_%": 0.4}, {"distance_Å": 1.4, "r²SCAN_eV": {"double_zeta": 35.5, "triple_zeta": 34.31, "quadruple_zeta": 34.18}, "triple_over_quadruple_in_%": 0.4}, {"distance_Å": 2.2, "r²SCAN_eV": {"double_zeta": 2.42, "triple_zeta": 2.343, "quadruple_zeta": 2.334}, "triple_over_quadruple_in_%": 0.4}], "against_VASP": {"about": "How close VASP's PAW files can come. These are other runs than those above: r²SCAN without spin and with Fermi smearing of 0.3 eV, for the pair and its atoms, so that both codes treat spin and occupations alike. The values are free energies. VASP had its PBE-made files, a cubic box of 11 Å and the stated cutoff. Its error is against PySCF with all electrons, and includes those of its frozen cores, its overlapping spheres, its cutoff and its box, and that of PySCF's basis. The box's reached 3.5% in tests with Cs, at 3 eV. VASP's error is given as a percentage only where the all-electron repulsion is over 3 eV. A null is a run that didn't converge or finish, as VASP's may not where its spheres overlap far.", "values": [{"distance_Å": 1.0, "all_electrons_eV": 162.9, "VASP_eV": {"Ar and Hg at 400 eV": 166.6, "Ar_GW and Hg_sv_GW at 900 eV": 163.2}, "error_in_%": {"Ar and Hg at 400 eV": 2.3, "Ar_GW and Hg_sv_GW at 900 eV": 0.2}}, {"distance_Å": 1.1, "all_electrons_eV": 107.8, "VASP_eV": {"Ar and Hg at 400 eV": 116.7, "Ar_GW and Hg_sv_GW at 900 eV": 110.6}, "error_in_%": {"Ar and Hg at 400 eV": 8.2, "Ar_GW and Hg_sv_GW at 900 eV": 2.6}}, {"distance_Å": 1.2, "all_electrons_eV": 72.8, "VASP_eV": {"Ar and Hg at 400 eV": 80.18, "Ar_GW and Hg_sv_GW at 900 eV": 75.74}, "error_in_%": {"Ar and Hg at 400 eV": 10.1, "Ar_GW and Hg_sv_GW at 900 eV": 4.0}}, {"distance_Å": 1.3, "all_electrons_eV": 49.74, "VASP_eV": {"Ar and Hg at 400 eV": 54.54, "Ar_GW and Hg_sv_GW at 900 eV": 51.94}, "error_in_%": {"Ar and Hg at 400 eV": 9.7, "Ar_GW and Hg_sv_GW at 900 eV": 4.4}}, {"distance_Å": 1.4, "all_electrons_eV": 34.29, "VASP_eV": {"Ar and Hg at 400 eV": 37.15, "Ar_GW and Hg_sv_GW at 900 eV": 35.58}, "error_in_%": {"Ar and Hg at 400 eV": 8.3, "Ar_GW and Hg_sv_GW at 900 eV": 3.8}}, {"distance_Å": 1.5, "all_electrons_eV": 23.83, "VASP_eV": {"Ar and Hg at 400 eV": 25.52, "Ar_GW and Hg_sv_GW at 900 eV": 24.46}, "error_in_%": {"Ar and Hg at 400 eV": 7.1, "Ar_GW and Hg_sv_GW at 900 eV": 2.6}}, {"distance_Å": 1.6, "all_electrons_eV": 16.72, "VASP_eV": {"Ar and Hg at 400 eV": 17.74, "Ar_GW and Hg_sv_GW at 900 eV": 16.99}, "error_in_%": {"Ar and Hg at 400 eV": 6.1, "Ar_GW and Hg_sv_GW at 900 eV": 1.6}}, {"distance_Å": 1.8, "all_electrons_eV": 8.467, "VASP_eV": {"Ar and Hg at 400 eV": 8.869, "Ar_GW and Hg_sv_GW at 900 eV": 8.515}, "error_in_%": {"Ar and Hg at 400 eV": 4.7, "Ar_GW and Hg_sv_GW at 900 eV": 0.6}}, {"distance_Å": 2.0, "all_electrons_eV": 4.421, "VASP_eV": {"Ar and Hg at 400 eV": 4.587, "Ar_GW and Hg_sv_GW at 900 eV": 4.436}, "error_in_%": {"Ar and Hg at 400 eV": 3.7, "Ar_GW and Hg_sv_GW at 900 eV": 0.3}}, {"distance_Å": 2.2, "all_electrons_eV": 2.342, "VASP_eV": {"Ar and Hg at 400 eV": 2.414, "Ar_GW and Hg_sv_GW at 900 eV": 2.347}}]}, "run_times": ["a free atom's levels in PySCF, in r²SCAN and then Hartree–Fock, to choose its frozen core, 2 runs (1 atoms): 3 to 8 s each on 16 vCPUs (AMD EPYC).", "all-electron runs of a free atom in PySCF: a search of its configurations in r²SCAN, and then LDA, PBE0, ωB97M-V, Hartree–Fock, MP2 and CCSD(T), 2 runs (1 atoms): 6 to 48 s each on 16 vCPUs (Intel Xeon).", "all-electron runs of the pair at each distance in PySCF: a search of its configurations in r²SCAN, and then LDA, PBE0, ωB97M-V, Hartree–Fock, MP2 and CCSD(T) (2 atoms): 1,895 s on 32 vCPUs (AMD EPYC).", "a search of the pair's configurations, in all-electron Hartree–Fock in PySCF (2 atoms): 576 s on 16 vCPUs (AMD EPYC).", "all-electron r²SCAN single points without spin in PySCF, of the pair and its atoms (2 atoms): 123 s on 16 vCPUs (AMD EPYC)."]}